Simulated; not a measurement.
{"formula": "CsSrAs", "space_group": "Pnma", "property": "refractive index and optical absorption", "method": {"name": "r²SCAN+rVV10 by independent particles, moved to HSE06's gap, without excitons, local fields, phonons or spin–orbit coupling", "program": "dft", "known_error": "In our tests on 54 crystals with direct gaps over 1.2 eV, it missed the refractive index measured below the gap by 3% on average, while Abbe numbers were about a quarter too high, and absorption near the edge was often only half the measured."}, "notes": ["The onsets share the error of HSE06's gap. In our tests on 150 semiconductors to which it gave 1 to 4 eV, HSE06 missed the measured gap by 0.3 eV on average, and was up to about 1 eV too narrow in ionic ones.", "The remaining notes are on the crystal's structure and ground state.", "The gap in r²SCAN+rVV10 is typically 20 to 30% too narrow, by our tests."], "structure": {"cell": {"a": 9.372, "b": 5.366, "c": 8.788}, "sites": [["Cs", "4c", 0.0082, 0.25, 0.156], ["Sr", "4c", 0.1472, 0.25, 0.5798], ["As", "4c", 0.3138, 0.25, 0.8907]], "relaxed_in": "r²SCAN+rVV10", "starting_structure": "a calculated one from the Alexandria database"}, "values": {"refractive_index_at_long_wavelengths": 2.49, "electronic_permittivity": 6.18, "refractive_index_at_589_nm": 2.84, "refractive_index_at_589_nm_by_polarisation": {"along a": 2.87, "along b": 2.83, "along c": 2.83}, "birefringence_at_long_wavelengths": 0.034, "birefringence_at_589_nm": 0.041, "abbe_number": null, "onset_of_direct_absorption_at_1_per_μm_eV": 2.39, "onset_above_band_gap_eV": 0.16, "onset_of_direct_absorption_at_10_per_μm_eV": 2.83, "direct_absorption_at_589_nm_per_μm": 0, "efficiency_of_an_ideal_solar_cell_0.5_μm_thick_by_direct_absorption_percent": 14.2}, "ground_state": {"method": "r²SCAN+rVV10", "program": "dft", "energy_above_hull_meV_per_atom": 10, "magnetic_order": "none"}, "notes_on_the_results": {"notes": ["Every transition is moved up by 0.36 eV, which makes the least direct gap 2.27 eV, as in HSE06. The band gap in HSE06 is 2.23 eV, and without phonons nothing is absorbed between the two.", "The transition across r²SCAN+rVV10's least direct gap, at Γ, is weak: its Kane energy 2|p|²/m is 0.64 eV, as a mean over polarisations (0.00 along a, 1.9 along b and 0.00 along c). The first transition at that point whose mean Kane energy is 1 eV or more lies 0.30 eV higher.", "Some polarisation reaches 1 per μm at 2.28 eV, and at 2.68 eV all of them do, a spread of 0.40 eV. By axis, it is first reached at 2.44 eV along a, 2.28 eV along b and 2.68 eV along c.", "Up to 9 eV, the mean ε₂, smoothed by 0.1 eV, has a peak of 10 at 3.9 eV.", "The mean index rises by 0.4388 from 656 to 486 nm, for an Abbe number of 4.2, which doesn't count, since the crystal absorbs at or near those wavelengths.", "Sunlight (AM1.5G) offers 10.0 mA/cm² above the band gap of 2.23 eV, of which a film 500 nm thick on a mirror, with no reflection at its front, absorbs 8.0. With only the radiative loss of a perfect absorber with that gap, a film's efficiency would be 14.2%.", "The remaining notes are on the crystal's structure and ground state.", "The crystal lies 10 meV per atom above another structure of this formula, one from OQMD in space group P4/nmm."]}, "run_times": {"this_property": ["HSE06 single point with band energies (12 atoms, 45 k-points, bands at 8 k-points): 48 s on 16 vCPUs (Intel Xeon).", "r²SCAN+rVV10 single point with independent-particle optics (12 atoms, 54 k-points, 163 bands, k·p interpolation between the k-points): 2.7 min on 4 vCPUs (Intel Xeon).", "r²SCAN+rVV10 single point with independent-particle optics (12 atoms, 54 k-points, 1 k-point for the optics, 46 empty bands): 58 s on 4 vCPUs (Intel Xeon).", "Together these used 27 vCPU-minutes."]}}